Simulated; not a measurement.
{"formula": "Mn2CrO4", "space_group": "C2/c", "property": "phonon spectrum", "method": {"name": "harmonic phonons by finite displacements in r²SCAN+U", "program": "The DFT code for the forces and phonopy 4.13 for the interpolation, with our own scripts for the force constants and sums", "known_error": "In our tests of r²SCAN on magnetic insulators, mostly with a U, the highest optical frequency at Γ, without any longitudinal shift, was typically 1% from the measured one and at worst 35% (17 crystals), and the entropy, which lacks the spins' part, up to 22% too low (4)."}, "notes": ["The force constants are from frozen waves at 6 distinct wavevectors, on a superlattice that is at least 11 Å across.", "Its magnetic state has less symmetry than its space group, as has any distortion that comes with it, which can split modes, and where it makes two kinds of one named point, the softer is listed.", "The LO–TO splitting is from Born charges and ε∞ found by perturbation theory with PBEsol+U, on the crystal as relaxed in PBEsol+U, with a U of 2.8 eV on Cr and 3.9 eV on Mn, so the longitudinal modes and the highest frequency are less sure than the rest.", "The optical frequencies at Γ are without the shift of the longitudinal modes.", "The sums over the modes are given whether or not the crystal survives to each temperature, and leave out anharmonicity, thermal expansion and the spins' part.", "An instability between the calculated wavevectors could be missed, as could a weak one to a uniform strain.", "The Debye temperature is that of a Debye spectrum with the same mean frequency, and can lie far from the usual one, which rests on the sound waves.", "The dispersion's lines are in the reciprocal axes of the conventional cell, and run from Γ up to the wave that doubles the primitive cell. A point with * is interpolated, which is least sure for the lowest branches, and can make a real mode imaginary. At ζ = 0 the longitudinal modes have their shift for that direction.", "Wavevectors q are in the reciprocal axes of the conventional cell. After ≡ comes the shortest equivalent one.", "The remaining notes are on the crystal's structure and ground state.", "In our tests on oxides, the gap in r²SCAN with a U missed measured ones by 0.5 eV on average, and was about as often too wide as too narrow.", "r²SCAN+U can choose the wrong magnetic order, or give one to a crystal that really has none."], "values": {"has_imaginary_modes": false, "highest_frequency_cm-1": 684, "optical_frequencies_at_gamma_cm-1": [158, 164, 178, 179, 181, 184, 185, 196, 209, 241, 261, 293, 296, 300, 331, 360, 379, 381, 392, 408, 422, 434, 440, 453, 456, 468, 477, 478, 489, 491, 497, 563, 566, 570, 578, 596, 596, 638, 653], "highest_longitudinal_frequency_at_gamma_cm-1": 684, "frequencies_at_zone_boundary_cm-1": {"q = (1/2, 1/2, 0)": [78, 89, 128, 134, 163, 170, 189, 197, 201, 211, 227, 245, 254, 266, 269, 296, 305, 337, 340, 352, 362, 396, 413, 423, 429, 438, 446, 466, 467, 480, 487, 511, 531, 535, 542, 558, 577, 583, 599, 625, 643, 670], "q = (1/2, 1/2, 1/2)": [92, 95, 127, 136, 154, 168, 182, 189, 203, 214, 243, 252, 256, 268, 277, 285, 295, 314, 339, 350, 368, 398, 413, 424, 426, 430, 458, 459, 482, 483, 493, 511, 522, 546, 553, 559, 567, 580, 609, 611, 642, 670], "q = (0, 0, 1/2)": [113, 113, 122, 122, 178, 178, 187, 187, 210, 210, 252, 252, 262, 262, 276, 276, 318, 318, 352, 352, 363, 363, 424, 424, 428, 428, 454, 454, 482, 482, 514, 514, 527, 527, 555, 555, 570, 570, 620, 620, 634, 634], "q = (1, 0, 0) ≡ (0, 1, 0)": [122, 124, 129, 131, 179, 179, 188, 189, 213, 242, 246, 252, 257, 257, 270, 289, 291, 326, 330, 350, 365, 382, 402, 426, 434, 438, 438, 447, 479, 484, 527, 527, 540, 549, 560, 567, 577, 579, 593, 619, 626, 633], "q = (1, 0, 1/2)": [123, 123, 130, 130, 180, 180, 184, 184, 201, 201, 241, 241, 255, 255, 289, 289, 302, 302, 325, 325, 376, 376, 415, 415, 441, 441, 460, 460, 480, 480, 528, 528, 535, 535, 558, 558, 574, 574, 620, 620, 630, 630]}, "dispersion_cm-1": {"(ζ, 0, 0)": {"ζ = 0": [0, 0, 0, 159, 164, 178, 181, 182, 184, 185, 196, 209, 241, 261, 293, 297, 327, 331, 361, 379, 382, 392, 408, 422, 434, 440, 453, 458, 468, 477, 489, 491, 497, 529, 563, 566, 578, 585, 596, 638, 653, 655], "ζ = 1/2*": [86, 108, 138, 150, 166, 168, 185, 188, 196, 204, 216, 223, 236, 270, 294, 311, 316, 316, 349, 357, 361, 387, 414, 424, 432, 438, 438, 463, 475, 485, 502, 504, 522, 525, 550, 569, 578, 584, 599, 633, 635, 657], "ζ = 1": [122, 124, 129, 131, 179, 179, 188, 189, 213, 242, 246, 252, 257, 257, 270, 289, 291, 326, 330, 350, 365, 382, 402, 426, 434, 438, 438, 447, 479, 484, 527, 527, 540, 549, 560, 567, 577, 579, 593, 619, 626, 633]}, "(0, ζ, 0)": {"ζ = 0": [0, 0, 0, 158, 165, 179, 179, 181, 184, 187, 196, 209, 242, 261, 294, 296, 300, 339, 360, 379, 381, 392, 408, 422, 436, 440, 456, 462, 468, 478, 487, 489, 491, 546, 565, 566, 570, 596, 596, 624, 653, 660], "ζ = 1/2*": [71, 77, 131, 144, 162, 171, 183, 185, 197, 202, 206, 221, 249, 285, 290, 300, 305, 334, 335, 359, 362, 401, 413, 423, 430, 436, 449, 451, 474, 478, 500, 507, 516, 545, 556, 569, 585, 589, 594, 615, 644, 653], "ζ = 1": [122, 124, 129, 131, 179, 179, 188, 189, 213, 242, 246, 252, 257, 257, 270, 289, 291, 326, 330, 350, 365, 382, 402, 426, 434, 438, 438, 447, 479, 484, 527, 527, 540, 549, 560, 567, 577, 579, 593, 619, 626, 633]}, "(0, 0, ζ)": {"ζ = 0": [0, 0, 0, 158, 164, 178, 179, 181, 184, 185, 199, 209, 241, 261, 293, 297, 321, 331, 360, 379, 392, 399, 408, 422, 434, 445, 453, 468, 475, 477, 489, 491, 497, 525, 563, 567, 578, 589, 596, 622, 638, 654], "ζ = 1/4*": [68, 69, 123, 145, 148, 176, 181, 185, 189, 209, 214, 222, 246, 272, 289, 305, 319, 321, 349, 368, 370, 390, 421, 422, 427, 437, 446, 460, 477, 490, 499, 502, 504, 527, 558, 562, 574, 584, 608, 621, 634, 649], "ζ = 1/2": [113, 113, 122, 122, 178, 178, 187, 187, 210, 210, 252, 252, 262, 262, 276, 276, 318, 318, 352, 352, 363, 363, 424, 424, 428, 428, 454, 454, 482, 482, 514, 514, 527, 527, 555, 555, 570, 570, 620, 620, 634, 634]}}, "density_of_states": {"bin_width_cm-1": 40, "percent_of_modes": [0, 1, 3, 6, 11, 6, 6, 7, 6, 5, 9, 8, 7, 7, 7, 6, 3, 0]}, "mean_frequency_cm-1": 372, "mean_frequency_by_element_cm-1": {"Mn": 242, "Cr": 311, "O": 453}, "debye_temperature_of_the_mean_frequency_K": 715, "widest_gap_cm-1": 0, "zero_point_energy_meV_per_atom": 69.3, "vibrational_free_energy_meV_per_atom": {"50 K": 69, "100 K": 68, "200 K": 61, "298 K": 48, "600 K": -31, "1000 K": -189}, "vibrational_entropy_J_per_K_mol_atoms": {"50 K": 0.6, "100 K": 3.2, "200 K": 10.2, "298 K": 16.9, "600 K": 31.8, "1000 K": 43.9}, "isochoric_heat_capacity_J_per_K_mol_atoms": {"50 K": 1.7, "100 K": 6.3, "200 K": 14.4, "298 K": 18.8, "600 K": 23.1, "1000 K": 24.2}, "isochoric_specific_heat_at_298_K_J_per_g_K": 0.583, "mean_on_site_force_constant_N_per_m": {"Mn": 241, "Cr": 350, "O": 211}, "rms_displacement_along_one_axis_at_298_K_Å": {"Mn": 0.071, "Cr": 0.062, "O": 0.075}, "rms_displacement_along_one_axis_at_0_K_Å": {"Mn": 0.04, "Cr": 0.037, "O": 0.053}, "rms_displacement_by_axis_at_298_K_Å": {"Mn": {"a": 0.07, "b": 0.069, "c": 0.072}, "Cr": {"a": 0.061, "b": 0.062, "c": 0.06}, "O": {"a": 0.072, "b": 0.074, "c": 0.074}}}, "structure": {"cell": {"a": 8.242, "b": 8.425, "c": 5.975, "beta": 132.25}, "sites": [["Mn", "4c", 0.25, 0.25, 0], ["Mn", "4e", 0, 0.3809, 0.25], ["Cr", "4a", 0, 0, 0], ["O", "8f", 0.0181, 0.2354, -0.001], ["O", "8f", 0.2201, 0.0154, 0.954]], "relaxed_in": "r²SCAN+U (U = 1.7 eV on Mn and 1 eV on Cr)", "starting_structure": "a calculated one from the Materials Project"}, "ground_state": {"method": "r²SCAN+U", "program": "dft", "energy_above_hull_meV_per_atom": 7, "magnetic_order": "antiferromagnetic"}, "notes_on_the_results": {"notes": ["The zone's boundary is listed only where a wave doubles the cell. The softest mode there has 37% of its kinetic energy on Mn, 33% on Cr and 30% on O.", "The spectrum has no gap wider than 6 cm⁻¹.", "The forces are those of its calculated antiferromagnetic order at 0 K."]}, "run_times": {"this_property": ["r²SCAN+U single point, 193 runs (spin-polarised): from 17 s (14 atoms, 192 k-points) to 1.9 min (28 atoms, 96 k-points) on 16 vCPUs, summing to 2.9 h.", "PBEsol+U single point, 4 runs (14 atoms, spin-polarised): from 12 s (36 k-points, light settings) to 24 s (60 k-points) on 4 vCPUs (AMD EPYC), summing to 72 s.", "PBEsol+U single point (14 atoms, 252 k-points, spin-polarised): 25 s on 16 vCPUs (AMD EPYC).", "PBEsol+U search for the lowest filling of the orbitals, 2 runs (14 atoms, 16 k-points, spin-polarised, light settings): 11 to 13 s each on 4 vCPUs (AMD EPYC).", "PBEsol+U relaxation (14 atoms, 60 k-points, spin-polarised, 5 steps): 16 s on 16 vCPUs (AMD EPYC).", "PBEsol+U single point with band energies, 3 runs (14 atoms, 252 k-points, spin-polarised): from 27 s (bands at 52 k-points) to 36 s (bands at 230 k-points) on 16 vCPUs (AMD EPYC), summing to 90 s.", "PBEsol+U DFPT permittivity and Born charges with their ground state (14 atoms, 144 k-points, further k-points of its own for the field's response, spin-polarised): 97 s on 16 vCPUs (AMD EPYC).", "phonopy, phonon spectrum and thermal properties from given force constants (14 atoms): 5 s on 4 vCPUs (AMD EPYC).", "phonopy, phonon density of states from given force constants (14 atoms): 3 s on 4 vCPUs (AMD EPYC).", "phonopy, phonon dispersion from given force constants (14 atoms): 2 s on 4 vCPUs (AMD EPYC).", "Together these used 47 vCPU-hours."]}}